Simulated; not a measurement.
{"formula": "CePS4", "space_group": "I4_1/acd", "property": "Bader charges", "method": {"name": "r²SCAN, with Bader's analysis of the density", "program": "our DFT code", "known_error": "In our tests on over 100 crystals, our DFT code's and VASP's mean charges of an element differed by 0.01 e in the median, and by about 0.3 e at most, in perchlorates, where our DFT code's match a calculation with all the electrons."}, "notes": ["A Bader charge is not an oxidation state: in a salt it's usually smaller, and in an alloy it also counts how the atoms share the space.", "Our own script averages the atoms' charges, and gives any maximum of the density on a bond between two like atoms of a non-metal or metalloid to those atoms.", "The remaining notes are on the crystal's structure and ground state.", "r²SCAN leaves the 4f electron of trivalent Ce at the Fermi level, which can make an insulator a metal. A partly filled 4f shell has several states in r²SCAN, and a calculation can end in one that is up to 0.1 eV per atom above the lowest.", "r²SCAN can choose the wrong magnetic order, or give one to a crystal that really has none."], "caution": "Some of these results are doubtful; see the notes after them.", "structure": {"origin_choice": 2, "cell": {"a": 11.044, "c": 19.434}, "sites": [["Ce", "8a", 0, 0.25, 0.375], ["Ce", "8b", 0, 0.25, 0.125], ["P", "16e", 0.036, 0, 0.25], ["S", "32g", 0.068, 0.0022, 0.8367], ["S", "32g", 0.0945, 0.1143, 0.0021]], "relaxed_in": "r²SCAN", "starting_structure": "a calculated one from the Materials Project"}, "values": {"mean_charges_e": null}, "ground_state": {"method": "r²SCAN", "program": "our DFT code", "energy_above_hull_meV_per_atom": 0, "magnetic_order": "antiferromagnetic"}, "notes_on_the_results": {"notes": ["A run for this analysis departs from the ground state's: a moment differs by 2.00 μB. So one of the two isn't converged, or they are in different states. For that reason its figures, which follow, don't count as the crystal's values.", "Bader charges, in e, as each element's mean: Ce +1.95, P +1.64 and S −0.90.", "The atoms' regions have mean volumes, in Å³, of: Ce 20.5, P 10.0 and S 29.3.", "The remaining notes are on the crystal's structure and ground state.", "Learned potentials relaxed some other structures of this formula and put them higher, and DFT didn't calculate them, so one may still be lower.", "Beside the open 4f shell of trivalent Ce, the gap in r²SCAN usually opens at the 4f levels, and one of this size was typically a third of HSE06's in our tests."]}, "run_times": {"this_property": ["Our DFT code, r²SCAN single point with Bader charges, with its SCF unconverged (96 atoms, 16 k-points, spin-polarised): 20 min on 16 vCPUs (AMD EPYC).", "Our DFT code, r²SCAN single point with Bader charges (96 atoms, 16 k-points, spin-polarised): 1.7 h on 32 vCPUs (AMD EPYC).", "Together these used 59 vCPU-hours."]}}